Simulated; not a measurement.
{"series": "Splitting the dimer of AlZ3, in the gas", "what_changes": "the ligand Z", "about": "These values are gathered from the members' own records, and the series may have further members that aren't given here. A pair of members is compared in the methods that have both. The methods disagree on it if two put it in opposite orders, each by more than any stated margin, and it's otherwise too close to tell if one is within that margin. Signs are counted likewise. A percentage is null where the mean size is within the margin. Agreement between methods doesn't show that they're right.", "quantities": [{"quantity": "the reaction's enthalpy at 298 K, in kJ/mol", "methods_and_checks": ["Single points, in Gaussian bases, on PBE0-D3(BJ) structures, with shared vibrational and spin–orbit terms. CCSD(T) is in a triple-zeta basis, with MP2's correction to quadruple zeta. A member may never have been made. The check that follows covers only the members that are marked as within it. On 20 measured enthalpies of splitting dimers (halides of Li, Na, K, Al, Ga, In, Sn and Fe, and Al2Me6), ωB97M-V is off by a mean of 5 kJ/mol (3.1%), and passes the marks that were set beforehand."], "members": [{"member": "AlH3 (Z = H)", "note": "The dimer is bridged by 2 H.", "ωB97M-V": 140.9, "PBE0-D3(BJ)": 155.5, "r²SCAN-D4": 159.4, "ωB97M(2)": 142.3, "CCSD(T)": 145.0}, {"member": "AlMe3 (Z = Me)", "note": "It's within the check. The dimer is bridged by 2 Me.", "ωB97M-V": 87.7, "PBE0-D3(BJ)": 97.3, "r²SCAN-D4": 98.6, "ωB97M(2)": 82.4, "CCSD(T)": 85.6}, {"member": "AlEt3 (Z = Et)", "note": "It's within the check. The dimer is bridged by 2 Et.", "ωB97M-V": 96.1, "PBE0-D3(BJ)": 103.6, "r²SCAN-D4": 101.9, "ωB97M(2)": 88.1, "CCSD(T)": 91.9}, {"member": "Al(nPr)3 (Z = nPr, propyl)", "note": "It's within the check. The dimer is bridged by 2 nPr.", "ωB97M-V": 83.0, "PBE0-D3(BJ)": 90.7, "r²SCAN-D4": 90.2, "ωB97M(2)": 78.3}, {"member": "Al(iPr)3 (Z = iPr, isopropyl)", "note": "It's within the check. The dimer is bridged by 2 iPr.", "ωB97M-V": 94.5, "PBE0-D3(BJ)": 93.3, "r²SCAN-D4": 92.0, "ωB97M(2)": 82.7}, {"member": "Al(iBu)3 (Z = iBu, isobutyl)", "note": "It's within the check. The dimer is bridged by 2 iBu.", "ωB97M-V": 72.1, "PBE0-D3(BJ)": 78.0, "r²SCAN-D4": 72.7, "ωB97M(2)": 62.8}, {"member": "Al(tBu)3 (Z = tBu, tert-butyl)", "note": "It's within the check. The lowest dimer found is a loose pair, with no bonded bridge.", "ωB97M-V": 48.4, "PBE0-D3(BJ)": 44.8, "r²SCAN-D4": 43.0, "ωB97M(2)": 39.1}, {"member": "Al(vinyl)3 (Z = vinyl, vinyl)", "note": "The dimer is bridged by 2 vinyl.", "ωB97M-V": 98.6, "PBE0-D3(BJ)": 111.4, "r²SCAN-D4": 113.1, "ωB97M(2)": 94.3, "CCSD(T)": 96.3}, {"member": "Al(SiH3)3 (Z = SiH3, silyl)", "note": "The dimer is bridged by 2 SiH3.", "ωB97M-V": 116.5, "PBE0-D3(BJ)": 139.9, "r²SCAN-D4": 132.4, "ωB97M(2)": 106.1, "CCSD(T)": 103.2}, {"member": "Al(SiMe3)3 (Z = SiMe3, trimethylsilyl)", "note": "The dimer is bridged by 2 SiMe3.", "ωB97M-V": 134.4, "PBE0-D3(BJ)": 150.4, "r²SCAN-D4": 139.9, "ωB97M(2)": 118.6}, {"member": "AlF3 (Z = F)", "note": "It's within the check. The dimer is bridged by 2 F.", "ωB97M-V": 202.2, "PBE0-D3(BJ)": 199.1, "r²SCAN-D4": 210.2, "ωB97M(2)": 199.1, "CCSD(T)": 207.6}, {"member": "AlCl3 (Z = Cl)", "note": "It's within the check. The dimer is bridged by 2 Cl.", "ωB97M-V": 129.2, "PBE0-D3(BJ)": 134.5, "r²SCAN-D4": 129.8, "ωB97M(2)": 127.1, "CCSD(T)": 126.2}, {"member": "AlBr3 (Z = Br)", "note": "It's within the check. The dimer is bridged by 2 Br.", "ωB97M-V": 116.5, "PBE0-D3(BJ)": 123.9, "r²SCAN-D4": 114.0, "ωB97M(2)": 113.7, "CCSD(T)": 115.7}, {"member": "AlI3 (Z = I)", "note": "It's within the check. The dimer is bridged by 2 I.", "ωB97M-V": 105.1, "PBE0-D3(BJ)": 116.2, "r²SCAN-D4": 97.4, "ωB97M(2)": 101.2, "CCSD(T)": 102.4}, {"member": "Al(NCO)3 (Z = NCO, isocyanato)", "note": "The dimer is bridged by 2 NCO.", "ωB97M-V": 191.1, "PBE0-D3(BJ)": 193.0, "r²SCAN-D4": 192.3, "ωB97M(2)": 195.6, "CCSD(T)": 197.6}, {"member": "Al(NH2)3 (Z = NH2, amido)", "note": "The dimer is bridged by 2 NH2. In PBE0-D3(BJ), Al(NH2)3 keeps 1 stray imaginary mode, of up to 87i cm⁻¹, which pushing the atoms that way didn't remove.", "ωB97M-V": 210.9, "PBE0-D3(BJ)": 218.9, "r²SCAN-D4": 217.0, "ωB97M(2)": 211.5, "CCSD(T)": 213.1}, {"member": "Al(NHMe)3 (Z = NHMe, methylamido)", "note": "The dimer is bridged by 2 NHMe.", "ωB97M-V": 221.8, "PBE0-D3(BJ)": 227.2, "r²SCAN-D4": 224.6, "ωB97M(2)": 219.6, "CCSD(T)": 220.9}, {"member": "Al(NHtBu)3 (Z = NHtBu, tert-butylamido)", "note": "The dimer is bridged by 2 NHtBu.", "ωB97M-V": 237.0, "PBE0-D3(BJ)": 238.4, "r²SCAN-D4": 225.5, "ωB97M(2)": 222.1}, {"member": "Al(NMe2)3 (Z = NMe2, dimethylamido)", "note": "The dimer is bridged by 2 NMe2.", "ωB97M-V": 203.2, "PBE0-D3(BJ)": 200.9, "r²SCAN-D4": 194.6, "ωB97M(2)": 196.8}, {"member": "Al(NEtMe)3 (Z = NEtMe, ethylmethylamido)", "note": "The dimer is bridged by 2 NEtMe.", "ωB97M-V": 214.7, "PBE0-D3(BJ)": 208.8, "r²SCAN-D4": 202.7, "ωB97M(2)": 204.4}, {"member": "Al(NEt2)3 (Z = NEt2, diethylamido)", "note": "The dimer is bridged by 2 NEt2.", "ωB97M-V": 199.4, "PBE0-D3(BJ)": 189.4, "r²SCAN-D4": 181.1, "ωB97M(2)": 189.0}, {"member": "Al(OH)3 (Z = OH, hydroxo)", "note": "The dimer is bridged by 2 OH.", "ωB97M-V": 239.9, "PBE0-D3(BJ)": 240.4, "r²SCAN-D4": 245.2, "ωB97M(2)": 237.4, "CCSD(T)": 243.5}, {"member": "Al(OMe)3 (Z = OMe, methoxo)", "note": "The dimer is bridged by 2 OMe.", "ωB97M-V": 265.4, "PBE0-D3(BJ)": 264.0, "r²SCAN-D4": 267.9, "ωB97M(2)": 262.5, "CCSD(T)": 268.6}, {"member": "Al(OEt)3 (Z = OEt, ethoxo)", "note": "The dimer is bridged by 2 OEt.", "ωB97M-V": 281.3, "PBE0-D3(BJ)": 279.7, "r²SCAN-D4": 281.2, "ωB97M(2)": 274.3}, {"member": "Al(OiPr)3 (Z = OiPr, isopropoxo)", "note": "The dimer is bridged by 2 OiPr.", "ωB97M-V": 290.8, "PBE0-D3(BJ)": 286.7, "r²SCAN-D4": 286.1, "ωB97M(2)": 280.8}, {"member": "Al(OtBu)3 (Z = OtBu, tert-butoxo)", "note": "The dimer is bridged by 2 OtBu.", "ωB97M-V": 289.0, "PBE0-D3(BJ)": 281.8, "r²SCAN-D4": 278.2, "ωB97M(2)": 271.3}, {"member": "Al(OSiMe3)3 (Z = OSiMe3, trimethylsiloxo)", "note": "The dimer is bridged by 2 OSiMe3.", "ωB97M-V": 301.1, "PBE0-D3(BJ)": 307.6, "r²SCAN-D4": 299.0, "ωB97M(2)": 289.0}, {"member": "Al(SH)3 (Z = SH, sulfanyl)", "note": "The dimer is bridged by 2 SH.", "ωB97M-V": 139.1, "PBE0-D3(BJ)": 154.3, "r²SCAN-D4": 140.6, "ωB97M(2)": 136.9, "CCSD(T)": 134.8}, {"member": "Al(SMe)3 (Z = SMe, methanethiolato)", "note": "The dimer is bridged by 2 SMe.", "ωB97M-V": 171.8, "PBE0-D3(BJ)": 189.6, "r²SCAN-D4": 170.3, "ωB97M(2)": 169.6, "CCSD(T)": 167.8}], "agreement": {"margin": 4.0, "all methods": {"on_each_member's_sign": {"agree": 29, "disagree": 0}, "on_each_pair's_order": {"agree": 377, "disagree": 8, "too_close_to_tell": 21}}, "PBE0-D3(BJ) against ωB97M-V": {"on_each_member's_sign": {"agree": 29, "disagree": 0}, "on_each_pair's_order": {"agree": 388, "disagree": 1, "too_close_to_tell": 17}, "mean_difference": 4.74, "mean_absolute_difference_as_percent_of_the_mean_size": 4.4, "mean_absolute_difference_in_changes_between_members_as_percent_of_their_mean_size": 11.0}, "r²SCAN-D4 against ωB97M-V": {"on_each_member's_sign": {"agree": 29, "disagree": 0}, "on_each_pair's_order": {"agree": 382, "disagree": 5, "too_close_to_tell": 19}, "mean_difference": 0.662, "mean_absolute_difference_as_percent_of_the_mean_size": 3.9, "mean_absolute_difference_in_changes_between_members_as_percent_of_their_mean_size": 11.4}, "ωB97M(2) against ωB97M-V": {"on_each_member's_sign": {"agree": 29, "disagree": 0}, "on_each_pair's_order": {"agree": 389, "disagree": 2, "too_close_to_tell": 15}, "mean_difference": -6.38, "mean_absolute_difference_as_percent_of_the_mean_size": 4.0, "mean_absolute_difference_in_changes_between_members_as_percent_of_their_mean_size": 7.0}, "CCSD(T) against ωB97M-V": {"on_each_member's_sign": {"agree": 16, "disagree": 0}, "on_each_pair's_order": {"agree": 116, "disagree": 0, "too_close_to_tell": 4}, "mean_difference": -0.787, "mean_absolute_difference_as_percent_of_the_mean_size": 2.5, "mean_absolute_difference_in_changes_between_members_as_percent_of_their_mean_size": 8.3}}}]}